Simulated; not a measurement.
{"formula": "BaZn2(PO4)2", "space_group": "P2_1/c", "property": "point defect", "of": {"defect": "Ba vacancy"}, "method": {"name": "r²SCAN supercell at one k-point, searched from several starting structures in PBEsol, corrected for its size, and set against HSE06's band edges", "program": "VASP 6.6.1, with our DFT code for the band edges and the permittivity, and pydefect 0.10.1 for the correction", "known_error": "This sort of defect wasn't checked systematically, but donors' levels deeper than 0.1 eV were 0.4 eV from measured ones on average, and anion vacancies' 0.6 eV, and localised holes were up to 0.8 eV too deep; formation energies were 0.5 eV off for Schottky and Frenkel pairs, nearly all in halides, and a like calculation of neutral oxygen vacancies was 0.8 eV off."}, "notes": ["Charges from +2 to −2 were calculated, in a supercell of 104 atoms whose images lie 12.4 Å apart. There, at one mean-value k-point, away from Γ, VASP relaxed 48 defect structures with PBEsol, and then, with r²SCAN, the best at each charge that the defect held. A relaxation stops, often at its first step in the second functional, once it is predicted to gain under 4 meV more in the first or 8 meV in the second, and that gain is counted. One that runs out of steps may have up to 50 meV left. The size correction (after Kumagai and Oba) uses a static permittivity of 6.7 to 7.2 by axis.", "The remaining notes are on the crystal's structure and ground state.", "The gap in r²SCAN is typically 20 to 30% too narrow, by our tests."], "caution": "Some of these results are doubtful; see the notes after them.", "values": {"host_band_gap_eV": 6.11, "stable_charges": [0, -1, -2], "further_charges_may_be_stable": true, "transition_levels": [{"charges": "0/-1", "above_valence_band_eV": null, "below_conduction_band_eV": null}, {"charges": "-1/-2", "above_valence_band_eV": 2.29, "below_conduction_band_eV": 3.83, "kind": "hole localised at the defect"}], "formation_energy_with_fermi_level_at_valence_band_top_eV": {"+2": 4.26, "0": null, "-1": 4.7, "-2": 6.99}, "formation_energy_with_fermi_level_in_mid_gap_eV": 0.87, "growth_for_these_energies": {"favours_the_defect": "most", "chemical_potentials_from_elements_at_0_K_eV": {"Ba": -7.48}, "in_equilibrium_with": ["O₂ gas at 1000 K and 1 bar", "solid Zn₂P₂O₇ from the Materials Project"]}, "opposite_growth": {"chemical_potentials_from_elements_at_0_K_eV": {"Ba": -4.18}, "in_equilibrium_with": ["elemental Zn", "solid Ba₃(PO₄)₂ from the Materials Project"], "adds_to_formation_energy_eV": 3.3}, "unpaired_electrons": {"-1": 1, "-2": 0}, "capture_of_a_carrier": {"charge_before": -1, "captures": "electron", "zero_phonon_line_eV": 3.83, "relaxation_energy_eV": 1.29, "mean_phonon_energy_meV": 79, "huang_rhys_factor": 16.3, "classical_barrier_to_nonradiative_capture_eV": 1.25, "emission_peak_if_radiative_eV": 2.54, "emission_width_at_300_K_eV": 0.79}}, "structure": {"cell": {"a": 8.594, "b": 9.773, "c": 9.141, "beta": 91.41}, "sites": [["Ba", "4e", 0.2466, 0.0843, 0.1041], ["Zn", "4e", 0.085, 0.6814, 0.0586], ["Zn", "4e", 0.4271, 0.0745, 0.7102], ["P", "4e", 0.0578, 0.0888, 0.742], ["P", "4e", 0.4528, 0.7029, 0.0734], ["O", "4e", 0.0058, 0.0513, 0.3076], ["O", "4e", 0.045, 0.6328, 0.6294], ["O", "4e", 0.0521, 0.1921, 0.6159], ["O", "4e", 0.226, 0.0799, 0.8042], ["O", "4e", 0.297, 0.6528, 0.0096], ["O", "4e", 0.4216, 0.1933, 0.5443], ["O", "4e", 0.4446, 0.6462, 0.6237], ["O", "4e", 0.4947, 0.1111, 0.2962]], "relaxed_in": "r²SCAN", "starting_structure": "a measured one from the Crystallography Open Database"}, "ground_state": {"method": "r²SCAN", "program": "our DFT code", "energy_above_hull_meV_per_atom": 0, "magnetic_order": "none"}, "notes_on_the_results": {"notes": ["Aligned by the mean electrostatic potential, HSE06's valence-band top lies 0.90 eV below r²SCAN's, and its conduction-band bottom 0.41 eV above r²SCAN's, whose gap is 4.81 eV with the supercell's settings. Unless it is said below, a deep level stays put while those edges move, so its depth changes by that edge's shift.", "The level (0/−1) isn't given: a further hole may well be held like the one before it, but this method can't show how deeply. At the level (−1/−2) the hole is localised on a single O (one with 1 P and 1 Zn neighbours). Its energy is taken from the orbital that it empties, in the distorted cell with that orbital filled, since r²SCAN would spread it out, and moves with the valence-band top from r²SCAN to HSE06.", "At a charge of −2, its 8 nearest O (at first 2.71 to 3.29 Å away) move by up to 0.2 Å outwards. At a charge of +2, one O atom nearby moves 1.3 Å towards the site, and then has 1 P at 1.52 Å, while 4 other O atoms move 0.9 to 1.2 Å, and 4 atoms have between them formed 2 O–O bonds of 1.53 Å. At a charge of −1 the defect has the localised hole. 64% of its orbital is on one O, with 23% on another O nearby. The first O's bond to P, of 1.51 Å, lengthens by 0.07 Å, and its bond to Zn, of 1.87 Å, lengthens by 0.10 Å. Farther out, one O at 2.49 Å moves most, by 0.25 Å.", "At a charge of 0 it or the atoms near it can rearrange, but the best such structure that was found misses being stable by 0.44 eV where it comes nearest: its 8 nearest O (at first 2.71 to 3.29 Å away) move by up to 0.3 Å outwards and 0.1 Å inwards, and two O have formed a bond of 1.55 Å.", "At a charge of −1 the defect can capture an electron from the conduction-band bottom, which frees 3.83 eV. The atoms then move, by 3.3 amu^½ Å in mass-weighted distance, and give 1.29 eV to phonons, so the emission peaks at 2.54 eV. Of that relaxation, 0.37 eV is the correction for the cell's size, mostly for the ions' polarisation beyond it. The motion and its forces are only those within the cell. By the forces that set off that motion, the phonons' mean energy is 79 meV, and so the Huang–Rhys factor is 16. That makes the band 0.75 eV wide at half its height in the cold, and 0.79 eV at 300 K. The two states' parabolas cross 1.3 eV up, which is the classical barrier to capture without light. Any error in HSE06's gap passes into these energies. Stiff modes rule the phonons' mean energy, so the Huang–Rhys factor is a lower bound. In our tests in GaN, this method's emission peaks were 0.15 to 0.9 eV too low.", "At a charge of +2 and 0 at least one starting structure didn't settle, or rearranged the whole cell, and is left out. At a charge of 0 or above, the vacancy's holes can bond the anions around it in many ways. So further starting structures brought those anions together, or moved one towards the empty site. The most promising new structures, if any, were also relaxed in r²SCAN, and count where it finds them clearly lower. A still lower one isn't ruled out.", "These further numbers aren't settled. A state at a charge of +1 isn't counted, since this method can't put a further, loosely held hole on the same footing as the trapped first one. If it is counted, then by r²SCAN's own states, at +2, +1, 0, −1 and −2, without the trapped one, (+2/0) lies 0.32 eV above the valence-band top, the metastable (+2/+1) lies 0.52 eV above the valence-band top, (0/−2) lies 1.05 eV above the valence-band top and the metastable (0/−1) lies 1.30 eV above the valence-band top. A carrier in a wide orbital is counted from its band edge there, and moves with it from r²SCAN to HSE06. The energy of so spread a hole depends on the cell. At its one k-point, the perfect crystal's highest filled level lies 0.01 eV below the valence-band top.", "With the Fermi level at the valence-band top, Zn on Ba's site and a distant vacancy of Zn together cost 1.5 eV less, so there this vacancy may turn into such a pair. By this method a hole also traps itself in the perfect crystal, by 0.96 eV, so no more than the rest of its depth binds it to the defect. Whether a charge more positive than 0 is stable isn't known, since that turns on an energy that this method can't give.", "These numbers aren't settled, and are only for information. With the Fermi level at the valence-band top, the formation energy came out at 4.45 eV or less at a charge of 0. A bound isn't a run's energy, but that of the next charge with a weakly bound carrier added.", "O₂ is taken as no richer than at 1000 K and 1 bar, and all else is at 0 K. With the Fermi level less than 2.62 eV below the conduction-band bottom its energy is below zero, so it would form until it had pushed the Fermi level back.", "Only the nearest neighbours are listed, so longer bonds may be left out. HSE06 often makes so wide a gap too narrow, by a few tenths of an eV or, in the widest, by over 2 eV, so levels may lie further from one edge or both than is given, and one just inside the true gap may be missed. The edges' error also passes into the formation energies of charged states, and of those with a shallow or localised carrier."]}, "run_times": {"this_property": ["Our DFT code, r²SCAN single point (52 atoms, 16 k-points): 14 s on 16 vCPUs (AMD EPYC).", "Our DFT code, HSE06 single point (52 atoms, 8 k-points): 2.9 min on 32 vCPUs (AMD EPYC).", "Our DFT code, r²SCAN single point with band energies (52 atoms, 36 k-points, bands at 4 k-points): 22 s on 16 vCPUs (AMD EPYC).", "Our DFT code, r²SCAN DFPT Γ-point phonons, permittivity and Born charges with their ground state (52 atoms, 16 k-points, further k-points of its own for the field's response): 4.6 min on 16 vCPUs (AMD EPYC).", "pydefect, finite-size charge corrections, 50 runs: 2 to 5 s each on 4 vCPUs, summing to 2.3 min.", "Its runs, timed or not, include those on the perfect crystal, and any on an element, but not those behind its hull of competing phases."]}}